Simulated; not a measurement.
{"series": "AlH(CH3)2* + TiF4* → AlH(CH3)2F* + TiF3*, on the clean faces of conductors", "what_changes": "the face", "about": "These values are gathered from the members' own records, and the series may have further members that aren't given here. A pair of members is compared in the methods that have both. The methods disagree on it if two put it in opposite orders, each by more than any stated margin, and it's otherwise too close to tell if one is within that margin. Signs are counted likewise. A percentage is null where the mean size is within the margin. Agreement between methods doesn't show that they're right.", "quantities": [{"quantity": "the reaction's energy, in eV", "methods_and_checks": ["Plane-wave PAW DFT. rev-vdW-DF2 made the structures and vibrations, from starts that learned potentials proposed, and r²SCAN+rVV10, optB88-vdW and RPBE are single points on those structures. optB88-vdW is close kin to rev-vdW-DF2, so their agreement shows little, and RPBE has no dispersion, so it binds large fragments too weakly. A star marks what is adsorbed. Each fragment is alone in its cell on a clean face, where a film that grows is crowded and rough. Energies are electronic, with no zero-point energy unless they say so. Against 9 binding energies of H, O and small molecules on Ru, Rh and Ir, derived from measurements, the mean absolute error was 0.33 eV (29% of the mean size) in rev-vdW-DF2, 0.49 (43%) in r²SCAN+rVV10, 0.33 (29%) in optB88-vdW and 0.29 (25%) in RPBE. In rev-vdW-DF2, all of them were too strong. RPBE's error is mostly that of NH₃ and two alkanes, which it binds too weakly or not at all. In rev-vdW-DF2, 7 differences between them of over 0.2 eV (0.61 on average) were 25% off, and 100% had the right sign. So rev-vdW-DF2 missed our pass mark (0.2 eV and 25%, with differences under 50% off and 85% right in sign). Trends between faces are barely tested. No measured case had a halogen, a precursor or a large ligand, or was on Mo or a compound. In all 26 whole reactions that were checked against tabulated enthalpies (of metal halides, carbonyls and RuO₄), all four methods put the way from the gaseous precursor to the film too far uphill, by a mean 1.6 to 1.9 eV a molecule (47% to 57% of the mean size). Their spread doesn't show this error, and how it's shared among the steps is unknown."], "members": [{"member": "Al₃Ti(110)", "note": "TiF3* has a moment in r²SCAN+rVV10 that differs from rev-vdW-DF2's by over 2 μB, so that energy may include the slab's own magnetism.", "rev-vdW-DF2": 0.51, "r²SCAN+rVV10": 0.55, "optB88-vdW": 0.37, "RPBE": 0.22}, {"member": "γ-TiAl(110)", "note": "TiF3* has a moment, but r²SCAN+rVV10 would make the whole slab a magnet. So that method ran without spin, and its energy includes rev-vdW-DF2's change with spin, of -0.01 eV. TiF3* has a moment in RPBE that differs from rev-vdW-DF2's by over 2 μB, so that energy may include the slab's own magnetism.", "rev-vdW-DF2": 0.59, "r²SCAN+rVV10": 0.78, "optB88-vdW": 0.41, "RPBE": 0.19}]}, {"quantity": "the barrier, as the rise from the reactants to the highest of them, the top and the products, in eV"}]}